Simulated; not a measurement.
{"formula": "Ca2PtAu2", "space_group": "C2/m", "property": "Bader charges", "method": {"name": "r²SCAN, with Bader's analysis of the density", "program": "our DFT code", "known_error": "In our tests on over 100 crystals, our DFT code's and VASP's mean charges of an element differed by 0.01 e in the median, and by about 0.3 e at most, in perchlorates, where our DFT code's match a calculation with all the electrons."}, "notes": ["Sites are numbered by element in the order of the structure's list, and are given only where an element's atoms differ by 0.05 e or more.", "A Bader charge is not an oxidation state: in a salt it's usually smaller, and in an alloy it also counts how the atoms share the space.", "Our own script averages the atoms' charges, and gives any maximum of the density on a bond between two like atoms of a non-metal or metalloid to those atoms.", "Electrons between the atoms, as in an electride, count as an atom's unless the density has a maximum there.", "The values leave out spin–orbit coupling."], "values": {"mean_charges_e": {"Ca": 1.43, "Pt": -1.04, "Au": -0.91}, "charges_of_unlike_sites_e": {"Au1": -0.66, "Au2": -1.16}, "mean_basin_volumes_Å3": {"Ca": 13.9, "Pt": 27.1, "Au": 29.9}}, "structure": {"cell": {"a": 10.673, "b": 4.175, "c": 11.197, "beta": 113.24}, "sites": [["Ca", "4i", 0.0083, 0, 0.3396], ["Ca", "4i", 0.1917, 0, 0.1218], ["Pt", "4i", 0.298, 0, 0.6841], ["Au", "4i", 0.3589, 0, 0.4448], ["Au", "4i", 0.4631, 0, 0.1071]], "relaxed_in": "r²SCAN", "starting_structure": "a calculated one from the Alexandria database"}, "ground_state": {"method": "r²SCAN", "program": "our DFT code", "energy_above_hull_meV_per_atom": 68, "magnetic_order": "none"}, "run_times": {"this_property": ["Our DFT code, r²SCAN single point with Bader charges (10 atoms, 400 k-points): 18 s on 16 vCPUs (AMD EPYC)."]}}